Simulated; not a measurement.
{"formula": "Mg3CoPd2In3", "space_group": "P-62m", "property": "magnetic ground state among collinear orders", "method": {"name": "r²SCAN", "program": "dft", "known_error": "On metals of V to Ni other than oxides and halides in our tests, it told rightly whether a magnet has a net moment or is an antiferromagnet in 82 of 96, made strong magnets' net moments 14% too large on average, and gave moments to 13 of 22 that have no magnetic order. Its competing phases and elements may have used any of our builds. Put on one zero, their energies agreed within 0.13 meV per atom in nine of ten, but about one magnetic run in fifty ended in another state."}, "notes": ["The moments are spins alone, and a site's is that within a sphere whose radius is about 0.4 of its atom's shortest bond.", "r²SCAN puts the magnetic metals Cr, Fe and Co too low in energy beside many of their compounds, so one that has been made can seem unstable, most of all where that element is among its competing phases.", "Plain r²SCAN's moments in the antiferromagnetic metals that we tested were about right where the measured ones are large, but 1 to 2 μB too high where those are about 2 μB or less. Plain r²SCAN also gives moments, small or large, to many metals that have no magnetic order."], "caution": "Some of these results are doubtful; see the notes after them.", "values": {"magnetic_order": "antiferromagnetic", "kind_of_order_is_decided_in_this_method": true, "net_moment_μB_per_formula_unit": 0.0, "site_moments_μB": {"Co": [1.39, -1.39]}, "list_of_orders": [{"order": "parallel spins (1.1 μB on Co)", "energy_meV_per_magnetic_atom": 0}, {"order": "the ground state's order (spins opposed in all of the Co–Co pairs at 3.26 Å and 2/3 at 7.59 Å)", "energy_meV_per_magnetic_atom": 6.7}, {"order": "spins opposed in none of the Co–Co pairs at 3.26 Å and 2/3 at 7.59 Å (1.1 μB on Co)", "energy_meV_per_magnetic_atom": 13.4}, {"order": "spins opposed in all of the Co–Co pairs at 3.26 Å and 1/3 at 7.59 Å", "energy_meV_per_magnetic_atom": 21}]}, "structure": {"cell": {"a": 7.644, "c": 3.22}, "sites": [["Mg", "3f", 0.3897, 0, 0], ["Co", "1a", 0, 0, 0], ["Pd", "2d", "1/3", "2/3", 0.5], ["In", "3g", 0.724, 0, 0.5]], "relaxed_in": "r²SCAN", "starting_structure": "a calculated one from the Alexandria database"}, "ground_state": {"method": "r²SCAN", "program": "dft", "energy_above_hull_meV_per_atom": 66}, "notes_on_the_results": {"notes": ["By their coarse meshes of k-points, the list's energies can be several meV off.", "Spins are opposed in all of the Co–Co pairs at 3.22 Å. The spins form alternating (101) layers, 2.9 Å apart.", "This is the lowest state found from eight collinear starts. The list's distances and energies, per Co, are from rougher runs with fewer k-points, on the structure relaxed from parallel spins. With the two compared states relaxed and with the full k-points, this state lies 11.0 meV per Co below parallel spins. The list leaves out further states, from +22 up.", "In its magnetic order, a distortion shifts atoms by up to 0.01 Å, which is averaged out in the structure that is given."]}}